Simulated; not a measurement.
{"formula": "Nb12Ga3Sn", "space_group": "Pmmm", "property": "plasma frequency and Fermi velocity", "method": {"name": "r²SCAN", "program": "The DFT code and BoltzTraP2 26.3.1", "known_error": "In our tests on 28 metals, its plasma frequencies missed the measured ones by 13% in the median and were mostly too high, most of all in the magnets Fe and FeSn, at 1.7 and 2.6 times the measured."}, "notes": ["BoltzTraP2 interpolated the bands from 2197 irreducible k-points. The sums over the Fermi surface are at 300 K, without spin–orbit coupling. The plasma frequency is Drude's, unscreened. All electrons are taken to have one mean free path λ, which isn't calculated. Correlations that make electrons heavier are left out."], "structure": {"cell": {"a": 5.193, "b": 5.208, "c": 10.395}, "sites": [["Nb", "2i", 0.2591, 0, 0], ["Nb", "2j", 0.2397, 0, 0.5], ["Nb", "2r", 0, 0.5, 0.1219], ["Nb", "2r", 0, 0.5, 0.3687], ["Nb", "4v", 0.5, 0.2478, 0.2424], ["Ga", "1f", 0.5, 0.5, 0], ["Ga", "2q", 0, 0, 0.2511], ["Sn", "1h", 0.5, 0.5, 0.5]], "relaxed_in": "r²SCAN", "starting_structure": "a calculated one from the Alexandria database"}, "values": {"plasma_frequency_eV": 3.07, "rms_fermi_velocity_1e5_m_per_s": 2.18, "resistivity_times_mean_free_path_1e-16_ohm_m2": 12.5, "lowest_plasma_frequency_eV": 2.98, "highest_plasma_frequency_eV": 3.13, "resistivity_times_mean_free_path_along_best_axis_1e-16_ohm_m2": 12.0, "resistivity_times_mean_free_path_along_worst_axis_1e-16_ohm_m2": 13.1}, "ground_state": {"method": "r²SCAN", "program": "dft", "energy_above_hull_meV_per_atom": 40, "magnetic_order": "none"}, "notes_on_the_results": {"notes": ["The plasma frequency is 3.13 eV along c, 3.08 along b and 2.98 along a, with a root mean square of 3.07. On their own k-mesh, these sums have 1.33 states per eV and atom at the Fermi level.", "The resistivity times λ is 12.0 × 10⁻¹⁶ Ω m² along c, 12.4 along b and 13.1 along a, with a harmonic mean of 12.5."]}, "run_times": {"this_property": ["r²SCAN single point with band energies, 11 runs (16 atoms, 180 k-points): from 17 s (bands at 64 k-points) to 2.1 min (bands at 320 k-points) on 16 vCPUs, summing to 8.8 min.", "BoltzTraP2, band interpolation and Boltzmann transport, 5 runs (16 atoms, 14 bands): from 3 s (64 irreducible k-points) to 29 s (2,197 irreducible k-points) on 4 vCPUs (AMD EPYC), summing to 47 s.", "Together these used 2.4 vCPU-hours."]}}